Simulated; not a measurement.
{"step": "CH3C(C)(CH3)NH2* → CH3C(C)CH3* + NH2*", "face": "Ir(111)", "about": "Part of a network of reactions for the thermal atomic layer deposition of Ir on itself. The slab was cut from the crystal at rev-vdW-DF2's lattice (a = 3.859 Å), and is 11.1 Å thick, with its lowest 67% of atoms held. In rev-vdW-DF2's tests of this slab with Cl, CO and an adatom, a finer k-mesh than the energies' moved an energy of adsorption by up to 0.02 eV (1.0%), a wider cell (where the site was the same) by 0.05 eV (2.3%), and more held layers by 0.06 eV (2.9%), where the percentages are of those energies' mean size.", "method": "Plane-wave PAW DFT in our DFT code. rev-vdW-DF2 made the structures and vibrations, from starts that learned potentials proposed, and r²SCAN+rVV10, optB88-vdW and RPBE are single points on those structures. optB88-vdW is close kin to rev-vdW-DF2, so their agreement shows little, and RPBE has no dispersion, so it binds large fragments too weakly. A star marks what is adsorbed. Each fragment is alone in its cell on a clean face, where a film that grows is crowded and rough. Energies are electronic, with no zero-point energy unless they say so. The slab is Ir96, with its lowest 64 atoms held, in a cell of 1.03 nm² by 30 Å, with a dipole correction. Its k-mesh is 2×2 shifted for structures and 3×3 shifted for energies, which are extrapolated from a Gaussian smearing of 0.2 eV. Each energy had a search for lower electronic states. rev-vdW-DF2's also tested for a magnet, and the other methods have spin only where it found one. Wavenumbers are with the slab held still, so by the reduced mass the stretch of a bond to one of its atoms is too low, by up to about half where that atom is much the lighter. Reactants and products are each at their lowest found, and apart, from runs that aren't among those timed here. Atoms count as bonded within 1.22 times the sum of their covalent radii plus 0.1 Å, and hollows of different stacking aren't told apart.", "search": "The learned potential PET-MAD began 18 scans and 40 guesses with the bonds half made, and refined the lowest, which it also tried at 24 other places. Another learned potential climbed from 32 copies of the lowest tops. DFT tried 2 of the lowest paths, and a lower one may exist. Moves between sites and conformers are taken to be faster than the step. One calculator jumped between all these structures, which is the likely cause of any warning on its trajectory's energy.", "known_errors": ["Against 15 barriers of small molecules on Ru, Rh, Ir and NiAl, derived from measurements (three are those of functionals that match molecular beams, one of them RPBE), the mean absolute error was 0.41 eV (46% of the mean size) in rev-vdW-DF2, 0.50 (55%) in r²SCAN+rVV10, 0.35 (39%) in optB88-vdW and 0.16 (18%) in RPBE. On average rev-vdW-DF2 put the 7 from the gas 0.56 eV (77%) too low, the 5 splittings on the surface 0.29 eV (31%) too low and the 3 recombinations 0.28 eV (22%) too high. In rev-vdW-DF2, 29 differences between them of over 0.2 eV (0.87 on average) were 58% off, and 86% had the right sign. So rev-vdW-DF2 missed our pass mark (0.2 eV and 25%, with differences under 50% off and 85% right in sign). RPBE met it. Trends between faces are barely tested. No measured case had a halogen, a precursor or a large ligand, or was on Mo or a silicide.", "A random 162 steps were searched again on PET-MAD alone, about three times as hard and from another seed. In rev-vdW-DF2 its top was over 0.1 eV lower (about 14% of a typical barrier) in 24, and that much higher in 11. Only 10 of the lower ones were converged saddles that lead to the products, and those were at most 0.5 eV lower.", "As a test of the program alone, VASP made r²SCAN+rVV10 single points on the same structures for 1099 steps of smaller fragments without spin. Its barriers differed from our DFT code's by a mean 0.004 eV (0.6% of their mean size), and by at most 0.03."], "outcome": "The top is a saddle that was converged on DFT's forces, with a negative curvature along its mode. DFT relaxations from its two sides gave the structures before and after it. Those could stop at 0.05 eV/Å, so either may be a shelf and no true minimum.", "top_above_the_reactants_eV": {"rev-vdW-DF2": 0.98, "r²SCAN+rVV10": 1.09, "optB88-vdW": 0.89, "RPBE": 0.89, "range": "0.20 eV, 21% of their mean size (0.20 eV without RPBE)"}, "reaction_energy_eV": {"rev-vdW-DF2": -0.23, "r²SCAN+rVV10": -0.32, "optB88-vdW": -0.21, "RPBE": -0.14, "range": "0.18 eV, 80% of their mean size (0.11 eV without RPBE)", "signs": "agree"}, "rates": {"about": "By transition-state theory, at kT/h over the highest in free energy of the top and the two sides, with no tunnelling, diffusion or count of equivalent paths. Where two fragments meet, a constant is per site, and is to be multiplied by both coverages. The adsorbate's atoms vibrate harmonically on a rigid slab, with imaginary modes and those under 50 cm⁻¹ raised to that, which understates the entropy of what is loosely bound.", "°C": [200, 300, 400], "forward": {"rev-vdW-DF2_zero_point_change_to_the_top_eV": -0.17, "rev-vdW-DF2_prefactor_over_the_top_at_300_°C_per_s": "1.4e+14", "log10_rate_constant_per_s": {"rev-vdW-DF2": [5.4, 7.0, 8.2], "r²SCAN+rVV10": [4.2, 6.0, 7.4], "optB88-vdW": [6.3, 7.8, 8.9], "RPBE": [6.3, 7.8, 8.9], "range": [2.1, 1.8, 1.5], "range_without_RPBE": [2.1, 1.8, 1.5]}}, "backward": {"rev-vdW-DF2_zero_point_change_to_the_top_eV": -0.08, "rev-vdW-DF2_prefactor_over_the_top_at_300_°C_per_s": "1.0e+14", "log10_rate_constant_per_s": {"rev-vdW-DF2": [1.9, 4.1, 5.7], "r²SCAN+rVV10": [-0.3, 2.3, 4.1], "optB88-vdW": [3.0, 5.0, 6.4], "RPBE": [3.7, 5.6, 6.9], "range": [4.0, 3.3, 2.8], "range_without_RPBE": [3.3, 2.7, 2.3]}}}, "in_rev-vdW-DF2": {"apart": {"CH3C(C)(CH3)NH2*": "C to 3 Ir; N to 1 Ir", "CH3C(C)CH3*": "C to 3 Ir; C to 1 Ir", "NH2*": "N to 2 Ir"}, "along_the_path": {"before": {"eV_against_the_top_on_the_structures_mesh": -0.85, "parting_C2–N11_Å": 1.56, "bonded": "C to 3 Ir; N to 1 Ir"}, "top": {"eV_against_the_top_on_the_structures_mesh": 0.0, "parting_C2–N11_Å": 2.55, "bonded": "C to 3 Ir; N to 1 Ir"}, "after": {"eV_against_the_top_on_the_structures_mesh": -0.56, "parting_C2–N11_Å": 4.38, "bonded": "C to 3 Ir; C to 1 Ir; N to 1 Ir"}}, "at_the_top": {"bonds_to_the_slab_Å": {"C1–Ir(s)": [2.03, 2.03, 2.09], "N11–Ir(s)": [2.02]}, "own_bonds_Å": {"C1–C2": 1.41, "C2–C3": 1.5, "C2–C7": 1.5}, "bader_charge_e": -0.31, "bader_charges_e": {"C1": -0.37, "C2": 0.06, "C3": 0.02, "C7": 0.02, "N11": -0.92}, "work_function_eV": {"clean": 5.75, "with_it": 4.41}, "d_band_centre_of_the_bonded_atoms_when_clean_eV": -2.13, "largest_move_of_a_slab_atom_Å": 0.18, "wavenumbers_cm-1": "187i 17 94 112 127 152 157 256 275 317 346 430 448 493 582 643 823 839 883 944 1007 1034 1198 1302 1329 1346 1395 1410 1422 1441 1457 2905 2909 2976 2980 3029 3029 3331 3445", "structure_Å": "C1 0.00 0.00 1.29; C2 -0.20 0.11 2.69; C3 0.49 1.19 3.47; H4 -0.11 1.49 4.34; H5 1.44 0.78 3.86; H6 0.72 2.06 2.86; C7 -0.77 -1.03 3.47; H8 -1.36 -0.66 4.33; H9 0.06 -1.62 3.89; H10 -1.39 -1.69 2.85; N11 -2.36 1.36 2.16; H12 -3.07 0.80 2.64; H13 -2.24 2.25 2.64; Ir(s) -1.31 -0.89 0.02; Ir(s) 1.49 -0.86 0.11; Ir(s) 0.12 1.58 0.02; Ir(s) -2.65 1.53 0.17"}}, "run_times": ["a search for a fragment's poses with the learned potential PET-MAD (109 atoms): 813 s on 16 vCPUs (AMD EPYC).", "a search for a step's saddles with the learned potential PET-MAD (109 atoms): 2,261 s on 16 vCPUs (AMD EPYC).", "rev-vdW-DF2 search for a saddle and its ends in our DFT code, with the learned potential PET-MAD choosing the steps (109 atoms): 1,311 s on 16 vCPUs (AMD EPYC).", "rev-vdW-DF2 relaxation of a slab in our DFT code (96 atoms): 58 s on 16 vCPUs (AMD EPYC).", "rev-vdW-DF2 single point on a slab in our DFT code, with a search for lower electronic states, 3 runs (96 to 109 atoms): 37 to 848 s each on 16 vCPUs (AMD EPYC).", "r²SCAN+rVV10 single point on a slab in our DFT code, with a search for lower electronic states, 2 runs (96 to 109 atoms): 276 to 382 s each on 16 vCPUs (AMD EPYC).", "optB88-vdW single point on a slab in our DFT code, with a search for lower electronic states, 2 runs (96 to 109 atoms): 70 to 136 s each on 16 vCPUs (AMD EPYC).", "RPBE single point on a slab in our DFT code, with a search for lower electronic states, 2 runs (96 to 109 atoms): 52 to 109 s each on 16 vCPUs (AMD EPYC).", "searches for saddles and their ends with a learned potential, and not DFT (109 atoms): 26 s on one shared H100.", "rev-vdW-DF2 force constants of an adsorbate by finite differences in our DFT code, 3 runs (109 atoms): 750 to 1,083 s each on 16 vCPUs (AMD EPYC)."]}